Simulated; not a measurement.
{"formula": "Li3CeAs2", "space_group": "P-3m1", "property": "band gap", "method": {"name": "HSE06, without phonons or spin–orbit coupling", "program": "dft", "known_error": "We have no test on such magnets, and in our tests on 44 magnetic insulators of 3d metals HSE06 missed the measured gap by 0.7 eV on average."}, "notes": ["Whether the gap is direct is judged in the zone of the magnetic cell, which is 4 times as large as the crystal's primitive cell and folds its bands.", "The remaining notes are on the crystal's structure and ground state.", "r²SCAN leaves the 4f electron of trivalent Ce at the Fermi level, which can make an insulator a metal. A partly filled 4f shell has several states in r²SCAN, and a calculation can end in one that is up to 0.1 eV per atom above the lowest.", "r²SCAN can choose the wrong magnetic order, or give one to a crystal that really has none."], "caution": "The crystal's structure or ground state is in some doubt; see the notes after the results.", "values": {"band_gap_eV": 0.93, "gap_type": "indirect", "least_direct_gap_eV": 1.37}, "structure": {"cell": {"a": 4.321, "c": 6.994}, "sites": [["Li", "1a", 0, 0, 0], ["Li", "2d", "1/3", "2/3", 0.1408], ["Ce", "1b", 0, 0, 0.5], ["As", "2d", "1/3", "2/3", 0.7583]], "relaxed_in": "r²SCAN", "starting_structure": "a calculated one from the Open Quantum Materials Database"}, "ground_state": {"method": "r²SCAN", "program": "dft", "energy_above_hull_meV_per_atom": 0, "band_gap_eV": 0.36, "magnetic_order": "antiferromagnetic", "kind_of_order_is_decided_in_this_method": false}, "notes_on_the_results": {"notes": ["The remaining notes are on the crystal's structure and ground state.", "The magnetic order is undecided, since the lowest states are too close to rank with confidence.", "The gap depends on the order: in r²SCAN and on the same k-points, another state, with a net moment of 1.0 μB per formula unit, has a gap that is 0.11 eV narrower."]}, "run_times": {"this_property": ["HSE06 single point with band energies, 2 runs (24 atoms, 16 k-points, bands at 5 k-points, spin-polarised): 9.6 to 21 min each on 16 vCPUs (Intel Xeon).", "PBEsol+U single point, 2 runs (24 atoms, 8 k-points, spin-polarised): 29 s to 4.9 min each on 4 vCPUs (Intel Xeon).", "PBEsol+U search for the lowest filling of the orbitals (24 atoms, 8 k-points, spin-polarised, light settings): 2.0 min on 4 vCPUs (Intel Xeon).", "Together these used 8.8 vCPU-hours."]}}